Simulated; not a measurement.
{"material": "amorphous SiO₂/largely crystalline HfO₂ with an oxide layer of 50% In and 50% Nd", "family": "dipole layers between amorphous silica and largely crystalline hafnia", "design": {"dopant": "Nd", "codopant": "In", "share": 50}, "added_cations_1e14_per_cm2": {"In": 3.63, "Nd": 3.63}, "method": "Learned potentials made this structure. NEP89 quenched the two films, and PET-MAD relaxed them, and then, with every mass set to 25 u, melted the middle of the stack at 5000 K, held it at 3200 K for 4.5 ps, cooled it to 1400 K in 9 ps and then to 100 K, and relaxed it. r²SCAN in our DFT code at 500 eV (PAW, Γ point, dipole correction) then relaxed it for up to 12 steps, towards 0.12 eV/Å. Atoms tagged 0 stayed where the potentials put them, and those tagged 2 moved as one body. The undoped stacks' and crystalline oxides' values were calculated beforehand in our DFT code, with the same PAW files. A threshold shift is the vacuum step of a blank, which is the same stack with a layer of HfO₂, less this stack's. The learned potential is poor for open 4f shells, so it melted La in place of Nd, and only the DFT relaxation tells the two apart. There Nd is trivalent, with its 4f electrons held in the core, so their levels are left out of the gap.", "check_against_measurements": "This method missed its check: for six elements, differences between mean shifts were 0.32 V off, where 0.25 was allowed and predicting no change gives 0.44. That supports a large change's direction, and not its size. The other quantities are unchecked. No measured shift was compared for In. No measured shift was compared for Nd.", "limits": "There is no silicon channel, gate metal or fixed charge, and the layer was put at the interface by hand. The potentials have no explicit long-range electrostatics. PET-MAD's energies favour large dipoles more than r²SCAN's do, so it probably exaggerates differences between layers. The slab's free faces can set its gap. The melt's height is fixed by an assumed volume for each oxide, which the added thickness mostly repeats.", "note": "This is one small glass. Its step scatters from glass to glass by 0.6 to 1.2 V, depending on the layer, so only the mean of many is a prediction. A state's shares are as our DFT code divides it among the atoms, and another division would give other shares.", "caution": "Some of these results are doubtful; see the notes after them.", "zero_of_the_shifts": "The blank only adds HfO₂ to HfO₂, which should shift nothing, yet its vacuum step lies 0.26 ± 0.05 V from that of the stack with no layer, for an unknown cause. So the zero of these shifts is unsure by about that much, and those from the blank were mostly more negative than the measured ones.", "threshold_shift_of_all_cells_V": {"mean": -0.443, "standard_error": 0.072, "cells": 127, "mean_from_the_stack_with_no_layer": -0.181}, "r2SCAN": {"vacuum_step_hafnia_less_silica_eV": -1.428, "slab_gap_eV": 3.412, "highest_filled_state_shares": {"O": 0.94, "Si": 0.0, "Hf": 0.01, "Nd": 0.02, "In": 0.02}, "lowest_empty_state_shares": {"O": 0.54, "Si": 0.04, "Hf": 0.04, "Nd": 0.06, "In": 0.31}, "threshold_shift_V": -0.131, "largest_force_left_eV_per_angstrom": 0.069, "dopants": {"In": {"effective_coordination_number": 4.83, "oxygen_bond_angstrom": 2.136, "share_of_its_oxygens_on_Si": 0.11, "share_of_its_oxygens_on_Hf": 0.78}, "Nd": {"effective_coordination_number": 4.8, "oxygen_bond_angstrom": 2.358, "share_of_its_oxygens_on_Si": 0.39, "share_of_its_oxygens_on_Hf": 0.56}}, "Si_O_Si_bridges": 44, "oxygens_on_one_Si": 8, "O_O_bonds": 0}, "structure_from_the_learned_potentials": {"cell_angstrom": [10.5, 10.5, 29.0], "elements": "O O Si O O O O Si Si O O Si O O O Si O O Si Si Si O O Si O O O Si O O Si Si O O O O O Si Si O O O Si Si O O Si O O Si O O O O O O O O O Si O Si Si O O O O Si Si O O Si O Hf O Hf O Hf Hf O O Hf Hf O O O O Hf O O O O O O O Hf O Hf O Hf O Hf O O Hf O O Hf O O O Hf O Hf O O O O O Hf O O O Hf O O O O Hf Hf O Hf Hf Hf O O O Hf O O O O O Hf Nd In Nd In Nd In Nd O O O O O O In O O O O O O", "tags": "01110100010100111001001000001100110001001010111011101010000110101111011111221112112122221122211211111212211122222222111112111212122112122221122211111111111111111111", "positions_angstrom": [[2.293, 9.936, 7.056], [7.65, 0.586, 10.01], [8.045, 8.367, 11.278], [0.213, 5.337, 11.734], [10.026, 10.475, 7.261], [8.744, 7.098, 12.053], [7.614, 9.796, 5.953], [3.198, 8.731, 6.462], [0.568, 2.601, 8.529], [4.326, 1.676, 12.697], [9.346, 1.275, 5.164], [3.806, 1.694, 11.185], [1.461, 1.271, 8.537], [9.196, 4.045, 5.296], [0.847, 10.106, 12.12], [6.977, 6.15, 9.576], [4.782, 0.622, 10.311], [6.15, 9.936, 8.108], [1.002, 10.329, 7.956], [9.672, 8.282, 15.354], [3.392, 6.002, 7.338], [3.493, 7.612, 7.615], [0.674, 8.355, 14.65], [0.441, 7.893, 5.662], [5.853, 1.203, 6.146], [0.282, 7.858, 7.303], [1.754, 5.787, 7.405], [6.083, 5.442, 6.604], [6.172, 5.184, 10.654], [9.417, 9.04, 10.698], [0.398, 6.431, 8.114], [9.341, 2.633, 6.085], [7.107, 7.702, 10.07], [5.986, 4.028, 13.101], [2.081, 8.043, 5.39], [0.166, 2.857, 6.987], [4.703, 9.292, 5.98], [3.017, 4.228, 9.627], [6.062, 10.117, 6.492], [10.09, 9.16, 5.08], [8.278, 4.678, 12.421], [6.029, 2.026, 8.607], [1.295, 6.278, 10.953], [9.2, 10.286, 5.856], [1.036, 9.472, 9.39], [1.513, 3.738, 9.193], [0.826, 1.228, 12.17], [9.614, 5.577, 7.518], [9.796, 1.588, 11.638], [6.829, 4.128, 11.755], [9.632, 2.447, 9.325], [6.267, 6.156, 8.047], [7.152, 9.146, 12.332], [4.55, 5.86, 6.137], [3.916, 3.136, 10.384], [10.116, 6.56, 5.15], [7.469, 5.895, 5.83], [5.995, 3.833, 6.608], [8.076, 2.392, 7.065], [6.124, 0.587, 9.335], [2.139, 1.585, 11.249], [9.087, 5.544, 5.941], [8.644, 1.838, 10.484], [3.85, 4.76, 8.308], [1.376, 7.782, 11.535], [1.025, 1.802, 13.687], [8.51, 5.545, 9.935], [0.531, 9.095, 10.89], [6.465, 2.39, 7.09], [2.883, 5.169, 15.059], [0.422, 6.627, 9.644], [9.131, 5.669, 11.456], [6.31, 4.934, 19.972], [7.972, 0.783, 19.816], [4.61, 0.454, 21.91], [8.102, 1.716, 23.489], [9.861, 9.783, 20.282], [1.106, 5.471, 19.795], [1.165, 0.565, 19.751], [6.348, 2.867, 23.918], [7.777, 7.544, 18.942], [4.588, 6.107, 16.269], [9.848, 4.302, 22.387], [9.831, 1.766, 19.769], [4.61, 5.704, 21.905], [9.855, 0.426, 23.863], [1.099, 0.46, 21.906], [4.604, 6.964, 23.486], [9.937, 7.783, 16.864], [8.437, 7.411, 14.772], [9.858, 8.117, 23.916], [8.106, 8.432, 22.103], [4.607, 8.431, 22.098], [4.381, 7.3, 14.515], [7.181, 2.184, 15.136], [4.603, 1.716, 23.489], [4.497, 9.969, 18.188], [4.372, 5.845, 19.796], [6.382, 9.868, 20.098], [8.266, 5.742, 19.695], [9.82, 2.037, 16.307], [1.1, 1.717, 23.488], [5.876, 4.527, 16.093], [1.099, 3.184, 22.096], [1.102, 6.967, 23.483], [2.837, 9.767, 20.276], [4.115, 4.986, 18.002], [8.019, 0.86, 16.277], [6.359, 0.426, 23.861], [4.602, 3.178, 22.094], [2.852, 5.674, 23.848], [9.855, 9.554, 22.39], [8.098, 5.71, 21.906], [2.851, 4.297, 22.384], [8.1, 3.183, 22.098], [1.094, 5.707, 21.903], [4.764, 2.216, 18.01], [2.861, 4.487, 20.305], [10.117, 6.858, 19.642], [9.89, 2.964, 18.156], [4.904, 7.596, 19.039], [2.852, 8.114, 23.914], [6.364, 1.97, 20.063], [4.666, 0.859, 19.731], [9.821, 4.427, 20.258], [6.353, 5.675, 23.862], [2.51, 6.935, 19.645], [6.352, 8.116, 23.92], [3.034, 8.557, 18.566], [6.358, 9.55, 22.392], [8.11, 0.459, 21.908], [9.664, 8.527, 18.661], [6.318, 8.843, 18.061], [6.351, 4.301, 22.389], [1.021, 4.289, 18.141], [9.85, 2.868, 23.916], [2.852, 0.425, 23.856], [8.104, 6.964, 23.49], [2.851, 2.866, 23.914], [1.129, 9.516, 18.27], [7.887, 1.996, 18.009], [1.105, 8.434, 22.092], [9.849, 5.676, 23.858], [2.856, 9.55, 22.389], [8.07, 4.824, 14.942], [6.34, 3.526, 18.19], [6.36, 8.576, 14.392], [1.377, 3.68, 14.836], [4.96, 2.636, 14.648], [2.845, 3.073, 18.032], [1.038, 0.545, 15.902], [2.668, 5.506, 10.638], [10.198, 4.705, 14.941], [6.075, 7.383, 16.638], [6.476, 10.02, 16.241], [3.001, 7.541, 16.82], [1.12, 1.644, 17.997], [2.281, 7.158, 14.826], [8.334, 4.557, 18.037], [2.856, 1.772, 19.838], [2.642, 2.43, 15.907], [9.308, 9.926, 15.41], [7.45, 2.839, 10.991], [8.223, 9.981, 18.15]]}, "structure_after_r2SCAN": {"cell_angstrom": [10.5, 10.5, 29.0], "elements": "O O Si O O O O Si Si O O Si O O O Si O O Si Si Si O O Si O O O Si O O Si Si O O O O O Si Si O O O Si Si O O Si O O Si O O O O O O O O O Si O Si Si O O O O Si Si O O Si O Hf O Hf O Hf Hf O O Hf Hf O O O O Hf O O O O O O O Hf O Hf O Hf O Hf O O Hf O O Hf O O O Hf O Hf O O O O O Hf O O O Hf O O O O Hf Hf O Hf Hf Hf O O O Hf O O O O O Hf Nd In Nd In Nd In Nd O O O O O O In O O O O O O", "tags": "01110100010100111001001000001100110001001010111011101010000110101111011111221112112122221122211211111212211122222222111112111212122112122221122211111111111111111111", "positions_angstrom": [[2.293, 9.936, 7.056], [7.612, 0.58, 9.986], [8.12, 8.348, 11.165], [0.206, 5.233, 11.709], [10.026, 10.475, 7.261], [8.91, 7.112, 11.9], [7.614, 9.796, 5.953], [3.198, 8.731, 6.462], [0.568, 2.601, 8.529], [4.175, 1.49, 12.587], [9.346, 1.275, 5.164], [3.717, 1.608, 11.074], [1.461, 1.271, 8.537], [9.196, 4.045, 5.296], [0.899, 10.043, 12.069], [7.005, 6.106, 9.544], [4.714, 0.56, 10.213], [6.15, 9.936, 8.108], [1.002, 10.329, 7.956], [9.38, 8.091, 14.96], [3.392, 6.002, 7.338], [3.493, 7.612, 7.615], [0.357, 8.176, 14.246], [0.441, 7.893, 5.662], [5.853, 1.203, 6.146], [0.282, 7.858, 7.303], [1.754, 5.787, 7.405], [6.083, 5.442, 6.604], [6.14, 5.194, 10.614], [9.467, 9.073, 10.594], [0.398, 6.431, 8.114], [9.341, 2.633, 6.085], [7.21, 7.66, 9.962], [5.868, 3.998, 13.01], [2.081, 8.043, 5.39], [0.166, 2.857, 6.987], [4.703, 9.292, 5.98], [3.018, 4.203, 9.611], [6.062, 10.117, 6.492], [10.09, 9.16, 5.08], [8.172, 4.746, 12.425], [6.029, 2.026, 8.607], [1.282, 6.197, 10.938], [9.2, 10.286, 5.856], [1.115, 9.432, 9.362], [1.51, 3.743, 9.176], [0.769, 1.162, 12.043], [9.614, 5.577, 7.518], [9.731, 1.461, 11.558], [6.774, 4.124, 11.716], [9.627, 2.46, 9.313], [6.267, 6.156, 8.047], [7.16, 9.093, 12.173], [4.55, 5.86, 6.137], [3.896, 3.081, 10.345], [10.116, 6.56, 5.15], [7.469, 5.895, 5.83], [5.995, 3.833, 6.608], [8.076, 2.392, 7.065], [6.097, 0.577, 9.314], [2.048, 1.564, 11.11], [9.087, 5.544, 5.941], [8.606, 1.826, 10.435], [3.85, 4.76, 8.308], [1.397, 7.704, 11.526], [0.884, 1.736, 13.546], [8.503, 5.432, 9.915], [0.57, 9.038, 10.843], [6.465, 2.39, 7.09], [2.648, 5.034, 14.598], [0.41, 6.595, 9.646], [9.121, 5.611, 11.432], [5.954, 4.635, 19.472], [7.634, 0.48, 19.399], [4.248, 0.097, 21.443], [7.74, 1.359, 23.022], [9.52, 9.45, 19.832], [0.748, 5.212, 19.332], [0.814, 0.257, 19.31], [5.986, 2.51, 23.451], [7.429, 7.251, 18.457], [4.206, 5.946, 15.88], [9.486, 3.945, 21.92], [9.503, 1.444, 19.363], [4.247, 5.347, 21.437], [9.493, 0.069, 23.396], [0.737, 0.102, 21.438], [4.242, 6.607, 23.019], [9.619, 7.457, 16.429], [8.095, 7.259, 14.402], [9.496, 7.76, 23.449], [7.743, 8.075, 21.636], [4.245, 8.074, 21.63], [4.074, 7.184, 14.074], [6.75, 1.959, 14.952], [4.241, 1.359, 23.022], [4.148, 9.675, 17.738], [4.002, 5.552, 19.326], [6.025, 9.526, 19.637], [7.916, 5.461, 19.22], [9.477, 1.774, 15.944], [0.738, 1.36, 23.021], [5.559, 4.373, 15.851], [0.737, 2.826, 21.629], [0.739, 6.61, 23.016], [2.471, 9.428, 19.826], [3.643, 4.753, 17.542], [7.705, 0.622, 15.926], [5.997, 0.069, 23.394], [4.24, 2.821, 21.627], [2.489, 5.317, 23.381], [9.493, 9.197, 21.922], [7.736, 5.353, 21.438], [2.488, 3.94, 21.917], [7.737, 2.826, 21.631], [0.732, 5.35, 21.436], [4.46, 1.947, 17.658], [2.495, 4.169, 19.831], [9.742, 6.572, 19.203], [9.568, 2.708, 17.78], [4.544, 7.246, 18.45], [2.49, 7.757, 23.447], [6.024, 1.621, 19.717], [4.341, 0.548, 19.303], [9.459, 4.106, 19.766], [5.991, 5.317, 23.395], [2.164, 6.657, 19.201], [5.99, 7.759, 23.452], [2.667, 8.284, 18.103], [5.996, 9.192, 21.925], [7.748, 0.102, 21.44], [9.306, 8.238, 18.196], [5.975, 8.562, 17.586], [5.989, 3.944, 21.921], [0.674, 4.044, 17.697], [9.488, 2.511, 23.449], [2.49, 0.068, 23.389], [7.742, 6.607, 23.023], [2.489, 2.509, 23.447], [0.78, 9.264, 17.785], [7.567, 1.761, 17.671], [0.742, 8.077, 21.625], [9.487, 5.318, 23.391], [2.493, 9.193, 21.922], [7.784, 4.915, 14.898], [6.029, 3.262, 17.705], [6.037, 8.386, 14.013], [1.101, 3.605, 14.7], [4.663, 2.598, 14.449], [2.534, 2.819, 17.722], [0.711, 0.39, 15.522], [2.675, 5.464, 10.637], [9.899, 4.556, 14.88], [5.809, 7.133, 16.114], [6.162, 9.757, 15.825], [2.623, 7.323, 16.341], [0.796, 1.42, 17.612], [2.01, 7.043, 14.275], [8.03, 4.35, 17.52], [2.521, 1.438, 19.452], [2.414, 2.289, 15.63], [9.052, 9.718, 15.085], [7.455, 2.853, 10.972], [7.879, 9.712, 17.723]]}, "notes_on_the_results": {"known_limit": "Where our DFT code holds a lanthanide's 4f shell in the core, it uses pslibrary's PAW files with an added f projector. That projector was set by agreement with VASP, so a repeat in VASP isn't wholly independent. "}, "run_times": ["melt and quench of 2 cells with the learned potential PET-MAD, 64 runs (164 atoms): 2,757 to 4,960 s each on 4 vCPUs (AMD EPYC, Intel Xeon).", "r²SCAN relaxation in our DFT code, 127 runs (164 atoms): 118 to 1,465 s each on 16 vCPUs (AMD EPYC, Intel Xeon).", "HSE06 single point in our DFT code, 4 runs (164 atoms): 840 to 1,235 s each on 16 vCPUs (Intel Xeon)."]}